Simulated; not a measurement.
{"formula": "Co8O2(TeO6)(AsO4)2", "space_group": "P2_1/c", "property": "refractive index and optical absorption", "method": {"name": "r²SCAN+U by independent particles, moved to HSE06's gap, without excitons, local fields, phonons or spin–orbit coupling", "program": "dft", "known_error": "We have no test on magnets, and in our tests on 54 other crystals with direct gaps over 1.2 eV, it missed the refractive index measured below the gap by 3% on average."}, "notes": ["In a magnet one shift for all transitions is crude, and those within an ion's own shell, which colour many such crystals, are missing. If p, d or f levels of Te form a band edge, spin–orbit coupling mixes them, which can brighten a weak or forbidden transition, though not one that parity forbids, and can shrink the spread between polarisations.", "The onsets share the error of HSE06's gap. In our tests on 44 magnetic insulators of 3d metals, HSE06 missed the measured gap, mostly an edge of absorption, by 0.7 eV on average, and was usually too wide.", "The remaining notes are on the crystal's structure and ground state.", "The crystal's structure is within 0.1 Å of space group Cmce.", "In our tests on oxides, the gap in r²SCAN with a U missed measured ones by 0.5 eV on average, and was about as often too wide as too narrow.", "r²SCAN+U can choose the wrong magnetic order, or give one to a crystal that really has none.", "With a U, an order of the d orbitals can distort a crystal far more than it really does."], "structure": {"cell": {"a": 12.238, "b": 8.494, "c": 6.033, "beta": 104.05}, "sites": [["Co", "4e", 0.1153, 0.1268, 0.555], ["Co", "4e", 0.1494, 0.7458, 0.3229], ["Co", "4e", 0.2721, 0.0272, 0.1353], ["Co", "4e", 0.3877, 0.7497, 0.9419], ["As", "4e", 0.3797, 0.1086, 0.6882], ["Te", "2a", 0, 0, 0], ["O", "4e", 0.0172, 0.7274, 0.5099], ["O", "4e", 0.1165, 0.0041, 0.8333], ["O", "4e", 0.1186, 0.0063, 0.2777], ["O", "4e", 0.2619, 0.7181, 0.6285], ["O", "4e", 0.2632, 0.23, 0.6297], ["O", "4e", 0.3717, 0.5054, 0.4127], ["O", "4e", 0.3729, 0.505, 0.9561], ["O", "4e", 0.4929, 0.2273, 0.7467]], "relaxed_in": "r²SCAN+U (U = 2.3 eV on Co)", "starting_structure": "a measured one from the Crystallography Open Database"}, "values": {"refractive_index_at_long_wavelengths": 1.98, "electronic_permittivity": 3.91, "refractive_index_at_589_nm": 2.03, "refractive_index_at_589_nm_by_polarisation": {"along b": 2.01, "at 41° from c": 2.04, "at 27° from a": 2.05}, "birefringence_at_long_wavelengths": 0.024, "birefringence_at_589_nm": 0.032, "abbe_number": null, "onset_of_direct_absorption_at_1_per_μm_eV": 3.24, "onset_above_band_gap_eV": 0.77, "onset_of_direct_absorption_at_10_per_μm_eV": 4.4, "direct_absorption_at_589_nm_per_μm": 0, "efficiency_of_an_ideal_solar_cell_0.5_μm_thick_by_direct_absorption_percent": 3.4}, "ground_state": {"method": "r²SCAN+U", "program": "dft", "energy_above_hull_meV_per_atom": 0, "magnetic_order": "antiferromagnetic"}, "notes_on_the_results": {"notes": ["Every transition is moved up by 0.75 eV, which makes the least direct gap 2.47 eV, as in HSE06. That is also its band gap.", "The transition across r²SCAN+U's least direct gap, at Γ, is forbidden or nearly so: its Kane energy 2|p|²/m is under 0.01 eV. The first transition at that point whose mean Kane energy is 1 eV or more lies 2.05 eV higher.", "Direct absorption that is under 1 per μm, but can still matter in a thick piece, begins at the least direct gap of 2.47 eV.", "Some polarisation reaches 1 per μm at 3.07 eV, and at 3.63 eV all of them do, a spread of 0.56 eV. The first polarisation lies at 6° from a and the last along b, 90° apart. In between, the strongest absorption falls back to 1.8 per μm, at 3.32 eV.", "Up to 9 eV, the mean ε₂, smoothed, has a peak of 3.0 at 7.7 eV.", "The mean index rises by 0.0473 from 656 to 486 nm, for an Abbe number of 21.8, which doesn't count, since the crystal absorbs at or near those wavelengths.", "Sunlight (AM1.5G) offers 6.6 mA/cm² above the band gap of 2.47 eV, of which a film 500 nm thick on a mirror, with no reflection at its front, absorbs 1.7. With only the radiative loss of a perfect absorber with that gap, a film's efficiency would be 3.4%.", "The remaining notes are on the crystal's structure and ground state.", "The crystal's relaxation began in space group Cmce with 54 atoms in the primitive cell, and didn't keep that symmetry."]}, "run_times": {"this_property": ["HSE06 single point with band energies (54 atoms, 12 k-points, bands at 6 k-points, spin-polarised): 5.2 min on 32 vCPUs (AMD EPYC).", "r²SCAN+U single point with independent-particle optics, 2 runs (54 atoms, 72 k-points, spin-polarised): 16 min (1 k-point for the optics, 152 empty bands) and 3.0 h (220 empty bands) on 16 vCPUs (AMD EPYC).", "Together these used 56 vCPU-hours."]}}